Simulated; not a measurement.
{"formula": "SrMn3(CO3)4", "space_group": "R32", "property": "refractive index and optical absorption", "method": {"name": "r²SCAN+U by independent particles, moved to HSE06's gap, without excitons, local fields, phonons or spin–orbit coupling", "program": "dft", "known_error": "We have no test on magnets, and in our tests on 54 other crystals with direct gaps over 1.2 eV, it missed the refractive index measured below the gap by 3% on average."}, "notes": ["In a magnet one shift for all transitions is crude, and those within an ion's own shell, which colour many such crystals, are missing.", "The onsets share the error of HSE06's gap. We have no test on such salts of divalent manganese, and in our tests on ten ionic halides without moments, to which it gave 4 to 6 eV, HSE06 was 1.1 to 2.6 eV narrower than the measured band gap.", "The remaining notes are on the crystal's structure and ground state.", "In our tests on oxides of divalent Mn or Ni, the gap in r²SCAN with a U was mostly too narrow, by up to 1.8 eV.", "r²SCAN+U can choose the wrong magnetic order, or give one to a crystal that really has none."], "caution": "Some of these results are doubtful; see the notes after them.", "values": {"refractive_index_at_long_wavelengths": 1.7, "electronic_permittivity": 2.9, "refractive_index_at_589_nm": 1.72, "refractive_index_at_589_nm_by_polarisation": {"across c": 1.79, "along c": 1.59}, "birefringence_at_long_wavelengths": 0.182, "birefringence_at_589_nm": 0.194, "abbe_number": 50, "onset_of_direct_absorption_at_1_per_μm_eV": 5.33, "onset_above_band_gap_eV": 0.1, "onset_of_direct_absorption_at_10_per_μm_eV": 5.83, "direct_absorption_at_589_nm_per_μm": 0, "efficiency_of_an_ideal_solar_cell_0.5_μm_thick_by_direct_absorption_percent": 0.0}, "structure": {"cell": {"a": 9.816, "c": 8.2}, "sites": [["Sr", "3a", 0, 0, 0], ["Mn", "9d", 0.5389, 0, 0], ["C", "3b", 0, 0, 0.5], ["C", "9e", 0.4577, 0, 0.5], ["O", "9e", 0.5896, 0, 0.5], ["O", "9e", 0.8688, 0, 0.5], ["O", "18f", 0.0043, 0.207, 0.1828]], "relaxed_in": "r²SCAN+U (U = 1.7 eV on Mn)", "starting_structure": "a calculated one from the Alexandria database"}, "ground_state": {"method": "r²SCAN+U", "program": "dft", "energy_above_hull_meV_per_atom": 20, "magnetic_order": "antiferromagnetic"}, "notes_on_the_results": {"notes": ["Every transition is moved up by 1.06 eV, which makes the least direct gap 5.26 eV, as in HSE06. The band gap in HSE06 is 5.23 eV, and without phonons nothing is absorbed between the two.", "The transition across r²SCAN+U's least direct gap is weak: its Kane energy 2|p|²/m is 0.10 eV, as a mean over polarisations (0.15 across c and 0.00 along c). The first transition at that point whose mean Kane energy is 1 eV or more lies 2.60 eV higher.", "Some polarisation reaches 1 per μm at 5.28 eV, and at 5.54 eV all of them do, a spread of 0.25 eV. By axis, it is first reached at 5.31 eV across c and 5.51 eV along c.", "Up to 12 eV, the mean ε₂, smoothed, has peaks of 0.83 at 6.1 eV and 3.2 at 9.0 eV.", "The order of its spins splits polarisations that the given structure makes alike, so the spread of the onsets is unsure, and the birefringence may owe something to that order."]}, "run_times": {"this_property": ["HSE06 single point with band energies (40 atoms, 12 k-points, bands at 9 k-points, spin-polarised): 3.9 min on 16 vCPUs (AMD EPYC).", "r²SCAN+U single point with independent-particle optics, 2 runs (40 atoms, 88 k-points, spin-polarised): 1.9 min (1 k-point for the optics, 104 empty bands) and 57 min (145 empty bands) on 16 vCPUs (AMD EPYC).", "Together these used 17 vCPU-hours."]}}